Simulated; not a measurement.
{"material": "amorphous Ge₂₅Sb₁₇As₁₄Se₄₄", "nominal_atomic_percent": {"As": 14.0, "Ge": 25.0, "Sb": 17.0, "Se": 44.0}, "how_its_cells_were_made": "A learned potential (a NEP) cooled 6 melts of about 100 atoms (starting temperature 1200 K) at 0.7 K/ps, under 0.3 GPa, and another, PET-MAD, annealed them. VASP, in r²SCAN+rVV10 without spin, then relaxed each glass's atoms and volume at 0 K. The melts were cooled under a load, which was chosen to bring six trial glasses near their measured densities. So fast a quench leaves more disorder than a real glass has, and the composition may really crystallise or unmix.", "cell": "Number 2 of 6. One cell's values scatter about the glass's.", "atoms_in_the_cell": {"As": 14, "Ge": 26, "Sb": 18, "Se": 45}, "structure": {"method": "A learned potential's quench, last relaxed in r²SCAN+rVV10 by our DFT code.", "cubic_cell_side_angstrom": 14.338, "positions_angstrom": {"As": [[6.12, 3.55, 6.53], [1.4, 14.08, 2.49], [8.6, 11.33, 10.34], [10.44, 11.87, 3.68], [13.09, 9.58, 7.11], [9.51, 11.73, 12.56], [8.41, 13.06, 4.37], [4.3, 2.11, 4.51], [2.7, 4.25, 0.03], [7.43, 4.53, 13.41], [4.06, 6.91, 5.68], [9.69, 7.7, 5.7], [3.29, 5.5, 3.85], [6.72, 5.53, 5.17]], "Ge": [[12.13, 7.96, 5.62], [6.07, 5.26, 11.46], [6.24, 8.89, 10.58], [0.94, 8.94, 14.06], [0.85, 5.76, 13.79], [9.14, 5.32, 5.23], [10.47, 2.33, 11.33], [3.31, 1.3, 6.72], [1.34, 13.38, 4.8], [11.73, 13.59, 11.73], [3.09, 7.36, 2.1], [12.28, 13.26, 4.39], [4.37, 0.6, 9.03], [3.86, 12.17, 11.52], [13.3, 0.2, 2.52], [8.19, 13.65, 9.81], [0.28, 11.42, 12.02], [8.72, 12.35, 6.73], [10.32, 12.85, 1.31], [2.86, 1.71, 2.53], [8.29, 13.83, 13.13], [6.83, 6.13, 0.89], [13.35, 5.55, 7.95], [6.33, 0.72, 1.9], [10.13, 0.88, 2.36], [9.1, 6.54, 1.9]], "Sb": [[13.28, 2.36, 5.95], [1.55, 11.2, 1.25], [13.92, 2.19, 13.78], [9.26, 1.17, 4.83], [5.74, 8.56, 0.32], [9.51, 5.88, 12.39], [2.24, 3.39, 10.16], [4.41, 5.25, 7.73], [9.5, 8.89, 3.28], [5.67, 4.57, 2.86], [8.65, 8.83, 7.92], [10.8, 10.73, 8.52], [12.63, 8.74, 9.62], [8.49, 9.64, 14.16], [4.6, 10.48, 3.73], [2.1, 11.52, 8.19], [1.59, 7.85, 6.46], [7.92, 3.43, 8.52]], "Se": [[2.11, 2.44, 12.88], [2.08, 10.36, 10.87], [2.09, 0.82, 10.0], [0.85, 0.58, 6.62], [12.93, 1.52, 11.41], [1.36, 3.49, 1.88], [3.26, 12.57, 5.79], [9.98, 4.02, 7.05], [2.43, 3.58, 7.32], [14.02, 11.74, 4.92], [5.64, 10.63, 12.19], [5.51, 0.06, 4.05], [1.45, 12.87, 13.52], [0.43, 7.16, 1.39], [12.17, 8.63, 3.33], [13.21, 9.94, 13.26], [6.23, 8.6, 2.98], [11.46, 6.47, 9.05], [13.4, 12.39, 10.27], [3.36, 9.35, 7.62], [10.77, 6.49, 0.2], [10.23, 4.84, 3.2], [13.32, 4.59, 12.99], [4.84, 7.2, 11.86], [7.0, 13.13, 0.7], [4.4, 1.43, 0.7], [12.18, 2.3, 2.32], [4.11, 11.48, 1.33], [10.42, 0.34, 9.77], [6.81, 0.35, 11.43], [13.18, 5.76, 5.58], [2.31, 9.18, 3.64], [11.59, 0.3, 6.3], [13.26, 3.18, 8.4], [8.08, 2.33, 2.18], [12.68, 13.11, 0.75], [4.85, 3.26, 10.79], [7.33, 14.23, 7.71], [7.51, 5.81, 9.57], [4.43, 12.42, 8.96], [8.64, 8.36, 11.88], [7.13, 10.47, 6.66], [1.03, 6.52, 8.75], [1.42, 7.42, 12.25], [9.84, 1.25, 13.53]]}}, "density": {"method": "The volume that VASP's r²SCAN+rVV10 gave after the learned potential's quench.", "known_error": "It was about 4% under the measured density in 32 chalcogenide glasses and films.", "g_per_cm3": 4.89}, "thermal_conductivity": {"method": "Calculated by the harmonic theory of Allen and Feldman, in r²SCAN+rVV10 without spin, by our plane-wave PAW DFT code. That relaxed the cell's atoms again at its volume, to 0.003 eV/Å, and found its force constants by perturbation theory, at 300 eV and Γ. They were interpolated to 4×4×4 wavevectors, with the long-ranged forces of the Born charges. A mode's diffusivity sums its couplings to the others by the heat flux, and we gave that sum's delta function a Gaussian's standard deviation of 0.38 meV, which is four spacings of the lower half of the modes. The modes have Bose–Einstein statistics, and the structure is frozen at every temperature. Anharmonicity, the long free paths of sound waves, any electrons' heat and a film's interfaces are left out.", "known_error": "It usually reads low, and it failed its check on changes. For about 35 chalcogenide glasses and films at room temperature, it gave a median of about 0.75 of the measured value, and 0.6 to 1.15 for eight in ten. Most bulk selenides read about 0.7, as did Ge₂Sb₂Te₅, the best-measured film, while one laboratory's films and two Te-rich glasses mostly read high. It followed the changes among bulk Ge–Ga–Se glasses, but among like tellurides it did worse than assuming none. Other temperatures are unchecked, and many such glasses soften or crystallise below 600 K.", "at_300_k_w_per_m_k": 0.159, "along_x_y_and_z_at_300_k_w_per_m_k": [0.157, 0.148, 0.173], "by_temperature_w_per_m_k": {"100 K": 0.144, "150 K": 0.153, "200 K": 0.157, "250 K": 0.158, "300 K": 0.159, "400 K": 0.161, "500 K": 0.161, "600 K": 0.161}}, "dielectric_response": {"method": "Perturbation theory in r²SCAN+rVV10 by our DFT code, on one shifted k-point, with the ions' part from the harmonic modes at Γ. One soft mode can dominate that part in a cell.", "known_error": "These weren't checked against measurements, and defect levels in a quenched cell's gap can inflate them. In 99 chalcogenide cells the electronic constant was a median 6% above that of a method in VASP, and the static one 9%. In this cell, the program warned that the k-points may be too few for this response.", "electronic_dielectric_constant": 12.2, "static_dielectric_constant": 23.0, "mean_born_charges_e": {"As": -0.74, "Ge": 2.03, "Sb": 2.42, "Se": -1.91}}, "run_times": ["r²SCAN+rVV10 relaxation, perturbation theory with a field and Allen–Feldman sums in our DFT code (103 atoms): 1,132 s on 16 vCPUs (AMD EPYC)."]}